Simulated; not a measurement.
{"formula": "LiCd2CrF8", "space_group": "Cmmm", "property": "relaxed structure and formation energy", "method": {"name": "r²SCAN+U (U = 1 eV on Cr)", "program": "dft", "known_error": "On oxides and halides with a U in our tests, it missed measured formation enthalpies by 0.03 eV per atom and volumes by 1% on average. Its competing phases and elements may have used any of our builds. Put on one zero, their energies agreed within 0.13 meV per atom in nine of ten, but about one magnetic run in fifty ended in another state."}, "notes": ["A learned potential took the relaxation's first steps, and DFT finished it. No distortion of lower symmetry was looked for, except any that an order of spins or orbitals brings, so the crystal may be unstable against one.", "The hull is built from a list of measured and predicted phases of these elements, in the same method. Most of those were relaxed by a learned potential and then loosely by DFT, which in a few left the potential's cell as it was.", "The energies of the metals with a U, and of O₂, F₂ and Cl₂, each have a shift that is fitted to measured formation enthalpies.", "In our tests on fluorides of Cr and Co, the method favoured the metal's higher valence by about 0.2 eV per metal atom, which bears on the energy above the hull.", "A label such as F1 counts that element's sites, in the structure's order.", "The formation energy is relative to bcc Li, hcp Cd, Cr's fitted energy and F₂'s fitted energy.", "Our list of phases has no other structure of this formula, so none was compared.", "In our tests on five chlorides and bromides, the gap in r²SCAN with a U was up to 1.5 eV too narrow. We have tested no fluoride, whose gap may be several eV too narrow.", "r²SCAN+U can choose the wrong magnetic order, or give one to a crystal that really has none."], "caution": "Some of these results are doubtful; see the notes after them.", "values": {"formation_energy_eV_per_atom": -2.77, "energy_above_hull_meV_per_atom": 48, "band_gap_eV": 3.59, "gap_is_direct": false, "least_direct_gap_eV": 3.67, "density_g_per_cm3": 4.61, "volume_Å3_per_atom": 13.09, "magnetic_order": "ferromagnetic", "kind_of_order_is_decided_in_this_method": false, "net_moment_μB_per_formula_unit": 3.0, "dimensions_of_bonding": 3, "is_polar": false, "nearest_neighbours_Å": {"Li–F": 1.89, "Cr–F": 1.92, "Cd–F": 2.19}, "neighbours": {"Li": "6 F (2 at 1.89 and 4 at 2.31 Å, the nearest two 180° apart)", "Cd": "6 F (2 at 2.19, 2 at 2.23 and 2 at 2.25 Å) [CdF₆ octahedron, angles 79 to 99°]", "Cr": "6 F at 1.92 Å [CrF₆ octahedron, angles 83 to 97°]", "F1": "1 Li at 1.89 Å and 2 Cd at 2.19 Å", "F2": "1 Cr at 1.92 Å and 2 Cd at 2.25 Å", "F3": "1 Cr at 1.92 Å, 1 Cd at 2.23 Å and 1 Li at 2.31 Å"}, "shortest_distances_of_other_pairs_Å": {"Cd–Cd": 3.27, "Li–Cr": 3.37, "Li–Cd": 3.73, "Cd–Cr": 3.77}, "lowest_mixture_of_other_formulas": [{"formula": "LiCdCrF6", "space_group": "P-31c", "share_of_atoms": 0.75, "formation_energy_eV_per_atom": -2.921, "structure_is_from": "the Materials Project"}, {"formula": "CdF2", "space_group": "Fm-3m", "share_of_atoms": 0.25, "formation_energy_eV_per_atom": -2.509, "structure_is_from": "the Materials Project"}], "energy_above_that_mixture_meV_per_atom": 48}, "structure": {"cell": {"a": 6.697, "b": 6.961, "c": 6.739}, "sites": [["Li", "2a", 0, 0, 0], ["Cd", "4l", 0, 0.5, 0.2426], ["Cr", "2d", 0, 0, 0.5], ["F", "4g", 0.2822, 0, 0], ["F", "4h", 0.2861, 0, 0.5], ["F", "8n", 0, 0.1824, 0.2866]], "relaxed_in": "r²SCAN+U (U = 1 eV on Cr)", "before_relaxation": {"source": "a calculated one from the Alexandria database", "space_group": "Cmmm", "cell": {"a": 6.851, "b": 7.089, "c": 6.839}, "sites": [["Li", "2a", 0, 0, 0], ["Cd", "4l", 0, 0.5, 0.243], ["Cr", "2d", 0, 0, 0.5], ["F", "4g", 0.2844, 0, 0], ["F", "4h", 0.2857, 0, 0.5], ["F", "8n", 0, 0.182, 0.285]]}}, "notes_on_the_results": {"notes": ["The lowest orders that were compared lie within 1 meV per magnetic atom of each other, so in this method the crystal would order only below about 10 K, if at all, unless other pairs of spins couple more strongly.", "Through its 6 F, Li shares edges with 2 Cr, and corners with 8 Cd. Through its 6 F, Cd shares edges with 2 Cd, and corners with 4 Li and 4 Cr. Through its 6 F, Cr shares edges with 2 Li, and corners with 8 Cd.", "The magnetic order is undecided, since the lowest states are too close to rank with confidence.", "The gap depends on the order: in r²SCAN+U and on the same k-points, another state, with opposed spins and no net moment, has a gap that is 0.07 eV wider.", "Occupations of the d shells' natural orbitals, out of 1 for each spin, with U = 1 eV on Cr: Cr, majority 0.97 × 3, 0.24, 0.23 and minority 0.20, 0.19, 0.09, 0.08 × 2.", "The band gap is indirect, from Γ to the zone-boundary point k = (0, 1, 0). Both edges of the gap belong to the majority spin. The least direct gap within one spin lies at the zone-boundary point k = (0, 1, 0). Here k is in the reciprocal axes of the conventional cell."]}, "run_times": {"relaxation_and_ground_state": ["The learned potential PET-OMat, first guess at the structure, which DFT may not use (12 atoms): 7 s on 4 vCPUs (AMD EPYC).", "r²SCAN+U single point, 10 runs: from 6 s (12 atoms, 72 k-points, light settings) to 33 s (24 atoms, 32 k-points, spin-polarised, light settings) on 4 vCPUs, summing to 2.4 min.", "r²SCAN+U single point (24 atoms, 128 k-points, spin-polarised): 17 s on 16 vCPUs (Intel Xeon).", "r²SCAN+U relaxation (12 atoms, 72 k-points, spin-polarised, 7 steps): 13 s on 16 vCPUs (Intel Xeon).", "r²SCAN+U single point with band energies, 2 runs (12 atoms, 256 k-points, spin-polarised): 9 s (bands at 8 k-points) and 18 s (bands at 91 k-points) on 16 vCPUs (Intel Xeon).", "Together these used 25 vCPU-minutes."]}}